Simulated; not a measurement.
{"formula": "Bi5CuS8", "space_group": "C2", "property": "spontaneous polarisation and its reversal", "method": {"name": "r²SCAN, with a search for a non-polar structure from which the Berry phase could be followed, at 0 K", "program": "The DFT code, with our own scripts for that search", "known_error": "In our tests on eight crystals a second program repeated the reference's energy within about 4 meV per atom, but those references all had sound paths to their crystals, and lay less than 200 meV per atom above them."}, "notes": ["The reference was relaxed with its symmetry held, and is given with its own axes, origin and order of sites.", "The search went on to far references, which take a large shear, or a shift of over 1.2 Å for some atom or 0.56 Å as a root mean square.", "Of six far references that were found, DFT was given only the two that a learned potential, PET-OMat, chose after relaxing each itself. No value here is the potential's.", "References were sought only in the crystal's primitive cell. An antipolar order that needs a larger cell wasn't tried, and could lie far lower, even below the crystal.", "Where a cation has a lone pair, as Pb, Bi and Sn can, r²SCAN can greatly overstate the polar distortion, as it did in PbTiO₃ and Sn₂P₂S₆.", "The remaining notes are on the crystal's structure and ground state.", "r²SCAN puts Cu's and Ag's filled d levels too high, so such a compound's gap is typically 0.6 to 1.1 eV too narrow, and can close.", "With spin–orbit coupling a gap in r²SCAN is usually too narrow, so it needn't be nearer the real one than the gap without."], "structure": {"cell": {"a": 13.155, "b": 4.054, "c": 14.283, "beta": 114.47}, "sites": [["Bi", "2a", 0, 0, 0], ["Bi", "4c", 0.1561, 0.5033, 0.8447], ["Bi", "4c", 0.2154, 0.5461, 0.3655], ["Cu", "2b", 0, 0.7221, 0.5], ["S", "4c", 0.0061, 0.9959, 0.8052], ["S", "4c", 0.1259, 1.0018, 0.4523], ["S", "4c", 0.1424, 0.5185, 0.6531], ["S", "4c", 0.1631, 0.4933, 0.0681]], "relaxed_in": "r²SCAN", "starting_structure": "a calculated one from the Materials Project"}, "values": {"spontaneous_polarisation_μC_per_cm2": null, "switching_barrier_upper_bound_meV_per_atom": null, "polar_well_depth_upper_bound_meV_per_atom": 11.5, "ideal_switching_field_upper_bound_MV_per_cm": null, "reference_energy_above_the_crystal_meV_per_atom": 11.5, "reference_structure": {"space_group": "C2/m", "cell": {"a": 13.199, "b": 4.027, "c": 14.334, "beta": 114.56}, "sites": [["Bi", "2a", 0, 0, 0], ["Bi", "4i", 0.2861, 0, 0.6317], ["Bi", "4i", 0.3451, 0, 0.1548], ["Cu", "2d", 0, 0.5, 0.5], ["S", "4i", 0.005, 0, 0.8053], ["S", "4i", 0.1242, 0, 0.4519], ["S", "4i", 0.3366, 0, 0.9338], ["S", "4i", 0.3545, 0, 0.3452]]}}, "ground_state": {"method": "r²SCAN", "program": "dft", "energy_above_hull_meV_per_atom": 11, "magnetic_order": "none"}, "notes_on_the_results": {"notes": ["No firm polarisation or barrier is given. The reference is a non-polar structure halfway to the reversed crystal, but it has no gap, or one under 0.15 eV, in r²SCAN (whose gaps are usually too narrow). Followed across the little gap that is left, its path gives a polarisation of 16.6 μC/cm² along +b and a barrier of 11.5 meV per atom, which are too unsure to be given as values. Each atom is taken straight to a nearby place of its kind in the reversed copy, so routes on which a group turns far, and most on which layers slide, aren't tried.", "A far one, in space group F222, lies 296 meV per atom above the crystal. It gives no polarisation, since it has no gap, or one under 0.15 eV, in r²SCAN (whose gaps are usually too narrow).", "A far one, in space group Immm, lies 354 meV per atom above the crystal. It gives no polarisation, since it has no gap, or one under 0.15 eV, in r²SCAN (whose gaps are usually too narrow).", "Spin–orbit coupling, which the path leaves out, closes the crystal's calculated gap, and if it closes the real one these values don't hold.", "The remaining notes are on the crystal's structure and ground state.", "Spin–orbit coupling takes the ground state's density of states at the Fermi level from 0.00 to 0.02 per eV per atom."]}, "run_times": {"this_property": ["r²SCAN relaxation, 6 runs (14 atoms): from 20 s (64 k-points, 7 steps) to 29 s (81 k-points, 15 steps) on 16 vCPUs, summing to 2.3 min.", "r²SCAN single point, 2 runs (14 atoms): 9 s (135 k-points) and 18 s (320 k-points) on 16 vCPUs (AMD EPYC).", "r²SCAN single point with band energies, 5 runs (14 atoms, 100 k-points): from 8 s (bands at 11 k-points) to 20 s (bands at 139 k-points) on 16 vCPUs (AMD EPYC), summing to 65 s.", "r²SCAN single point with band energies (14 atoms, 100 k-points, bands at 6 k-points): 20 s on 4 vCPUs (AMD EPYC).", "r²SCAN single point with Berry-phase polarisation, 6 runs (14 atoms, 6×6×6 k-mesh): 13 to 21 s each on 16 vCPUs (AMD EPYC), summing to 1.8 min.", "The learned potential PET-OMat, screening of polarisation-switching paths (14 atoms, 6 paths): 27 s on 4 vCPUs (AMD EPYC).", "Together these used 94 vCPU-minutes."]}}